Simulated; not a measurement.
{"formula": "Ni15Al4Sb", "space_group": "P4/mmm", "property": "magnetic moments under pressure", "method": {"name": "r²SCAN, from cells of slightly less and more volume with the shape and atoms relaxed, at 0 K", "program": "dft", "known_error": "In our tests of r²SCAN on three strongly magnetic metals, the net moment's fall with pressure was within 12% of the measured one in two of them, but three times too small in YFe₂, and in 29 crystals whose d ln m/d ln V was 1 or more, another meta-GGA found no magnetic order in half, and typically differed by a factor of two in the rest."}, "notes": ["The values leave out spin–orbit coupling."], "caution": "The crystal's structure or ground state is in some doubt; see the notes after the results.", "structure": {"cell": {"a": 3.569, "c": 17.719}, "sites": [["Ni", "1a", 0, 0, 0], ["Ni", "2e", 0, 0.5, 0.5], ["Ni", "2g", 0, 0, 0.205], ["Ni", "2g", 0, 0, 0.4018], ["Ni", "4i", 0, 0.5, 0.1076], ["Ni", "4i", 0, 0.5, 0.304], ["Al", "2h", 0.5, 0.5, 0.2068], ["Al", "2h", 0.5, 0.5, 0.4021], ["Sb", "1c", 0.5, 0.5, 0]], "relaxed_in": "r²SCAN", "starting_structure": "a calculated one from the Materials Project"}, "values": {"log_moment_slope_with_log_volume": 1.48, "hydrostatic_bulk_modulus_GPa": 199}, "ground_state": {"method": "r²SCAN", "program": "dft", "energy_above_hull_meV_per_atom": 7, "magnetic_order": "antiferromagnetic", "kind_of_order_is_decided_in_this_method": false}, "notes_on_the_results": {"notes": ["With 2% less and more volume (steps of 0.02 in ln V), and the shape and atoms relaxed, in the same magnetic order, the pressure changes by +4.16 and −3.79 GPa, which is a bulk modulus of 199 GPa. Each 1% of volume changes a by 0.33% and c by 0.35%.", "The integral of the spin density's size, which is 0.28 μB per atom, changes by −2.89% when squeezed and by +3.03% when stretched, so d ln m/d ln V is 1.48.", "The remaining notes are on the crystal's structure and ground state.", "The magnetic order is undecided, since the lowest states are too close to rank with confidence. DFT often gives a metal weak moments that the real one lacks, so this one's may not be real."]}, "run_times": {"this_property": ["r²SCAN relaxation in a fixed cell, 7 runs (40 atoms, 196 k-points, spin-polarised): from 1.7 min (2 steps) to 5.2 min (3 steps) on 16 vCPUs, summing to 23 min."]}}